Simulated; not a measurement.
{"formula": "Fe(SO4)F", "space_group": "P-1", "property": "band gap and magnetic moments under pressure", "method": {"name": "r²SCAN+U (U = 2.5 eV on Fe), from cells of slightly less and more volume with the shape and atoms relaxed, at 0 K", "program": "dft", "known_error": "In our tests of r²SCAN on nine mostly stiff crystals without moments, the gap's dE/d ln V was on average 1.0 eV from the measured one and its dE/dP 7 meV per GPa, though a soft crystal's error per GPa can be many times that, and those tests say nothing of a magnet's slopes."}, "notes": ["The remaining notes are on the crystal's structure and ground state.", "In our tests on oxides, the gap in r²SCAN with a U missed measured ones by 0.5 eV on average, and was about as often too wide as too narrow.", "r²SCAN+U can choose the wrong magnetic order, or give one to a crystal that really has none."], "caution": "Some of these results are doubtful; see the notes after them.", "values": {"gap_slope_with_pressure_meV_per_GPa": null, "gap_slope_with_log_volume_eV": null, "least_direct_gap_slope_with_log_volume_eV": null, "log_moment_slope_with_log_volume": 0.01, "hydrostatic_bulk_modulus_GPa": 51.4}, "structure": {"cell": {"a": 5.185, "b": 5.148, "c": 7.374, "alpha": 68.37, "beta": 68.73, "gamma": 84.44}, "sites": [["Fe", "1a", 0, 0, 0], ["Fe", "1g", 0, 0.5, 0.5], ["S", "2i", 0.3624, 0.0719, 0.262], ["O", "2i", 0.2429, 0.2086, 0.4162], ["O", "2i", 0.2249, 0.1639, 0.1059], ["O", "2i", 0.3409, 0.8458, 0.8421], ["O", "2i", 0.3305, 0.7651, 0.3705], ["F", "2i", 0.0597, 0.3465, 0.7634]], "relaxed_in": "r²SCAN+U (U = 2.5 eV on Fe)", "starting_structure": "a calculated one from the Materials Project"}, "ground_state": {"method": "r²SCAN+U", "program": "dft", "energy_above_hull_meV_per_atom": 0, "band_gap_eV": 2.66, "magnetic_order": "antiferromagnetic"}, "notes_on_the_results": {"notes": ["With 2% less and more volume (steps of 0.02 in ln V), and the shape and atoms relaxed, in the same magnetic order, the pressure changes by +1.10 and −0.96 GPa, which is a bulk modulus of 51.4 GPa. Each 1% of volume changes a by 0.37%, b by 0.42% and c by 0.48%, and the angles too.", "The r²SCAN+U gap changes by +27 meV when squeezed and by −39 meV when stretched. Those make no single slope. The squeezed side alone gives a dE/d ln V of −1.36 eV and the stretched side −1.95, and neither counts as a result.", "The least direct gap changes by +26 meV when squeezed and by −38 meV when stretched. Those make no single slope. The squeezed side alone gives a dE/d ln V of −1.29 eV and the stretched side −1.90, and neither counts as a result.", "The integral of the spin density's size, which is 0.68 μB per atom, changes by −0.02% when squeezed and by +0.02% when stretched, so d ln m/d ln V is 0.01."]}, "run_times": {"this_property": ["r²SCAN+U relaxation in a fixed cell, 11 runs (28 atoms, 120 k-points, spin-polarised): from 63 s (3 steps) to 3.1 min (6 steps) on 16 vCPUs, summing to 20 min.", "r²SCAN+U single point with band energies, 3 runs (28 atoms, 120 k-points, spin-polarised): from 31 s (bands at 37 k-points) to 61 s (bands at 77 k-points) on 16 vCPUs (Intel Xeon), summing to 2.4 min.", "Together these used 5.9 vCPU-hours."]}}